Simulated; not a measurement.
{"material": "I4₁/amd Sn(100) on P-6m2 MoC(10-10)", "family": "joints between two conductors", "design": {"substrate": "MoC", "film": "Sn", "fit": 1}, "method": "One abrupt interface between two stoichiometric slabs in vacuum, at 0 K, with the film strained to the substrate. Indices are on the axes of each space group's standard setting. Each crystal was relaxed beforehand in r²SCAN+rVV10 in VASP. The learned potential PET-MAD ranked its faces and endings, and with D3 chose the arrangement, and but for magnetic metals and some other magnets set the film's thinning and inner displacements and each slab's far face, which DFT holds as they are. r²SCAN+rVV10 in our DFT code (PAW, 480 eV, dipole correction) relaxed up to 6 Å on each side of the interface, and the same atoms of each slab alone, for up to three pairs of endings. The values are those of the pair with the highest work of separation less the cost of its two cuts, which is the potential's less what the bare slabs gain in DFT.", "check_against_measurements": {"summary": "The works were compared with published values for 30 pairs. The 6 pairs of solid elements, whose values rest on estimated surface energies, were 0.27 J/m² off (root mean square), but the 24 of a metal on a carbide, nitride or boride, mostly measured as liquid drops and then raised by 28% (the median by which the solid metals' calculated surface energies exceed their liquids' measured surface tensions), were 1.3 J/m² too high on average, and their differences hardly beat predicting none (1.15 against 1.26 J/m²). The work functions of 41 faces, nearly all of elements, were 0.31 eV off, and 0.11 eV too low on average. Works between other compounds, and the distance, are unchecked. About a fifth of the library was added after this comparison: most of its magnets, ordered alloys and semimetals, every crystal of over 24 atoms, and those with Pr, Nd or a noble gas.", "properties": {"work of separation": {"bar": "missed, with an error in a change of 1.18 J/m², against a bar of 0.45 and 1.44 for predicting no change", "least_change_taken_as_resolved": "1.45 J/m²"}, "contact potential": {"bar": "missed, with an error in a change of 0.41 eV, against a bar of 0.30 and 0.82 for predicting no change", "least_change_taken_as_resolved": "0.45 eV"}}}, "warnings": ["Nothing tests how far the two crystals would react in time, or whether this interface could be grown. Other faces, endings or oxygen contents can give very different values."], "substrate": {"formula": "MoC", "space_group": "P-6m2", "lattice_lengths_A": [2.909, 2.909, 2.82], "face": "(10-10)", "cells_in_the_ending": 1, "outer_planes_before_relaxing": "C, Mo at 0.8 Å, C at 2.5 Å", "on_the_relaxed_bare_face": "each element's outermost atom lies at a depth of 0.0 Å for C and 0.6 Å for Mo", "bare_work_function_eV": 5.39}, "film": {"formula": "Sn", "space_group": "I4_1/amd", "lattice_lengths_A": [5.836, 5.836, 3.185], "face": "(100)", "cells_in_the_ending": 1, "outer_planes_before_relaxing": "Sn₂, Sn₂ at 2.9 Å", "note": "The lattice lengths are the unstrained crystal's, and the bare levels the strained film's.", "bare_work_function_eV": 4.12}, "fit": "4 cells of Sn(100) on 9 of MoC(10-10), with [001] along [1-21-6], in 73.8 Å² and 122 atoms; the film is strained by +1.1% and −1.8% in the plane and +0.5% along its normal", "values": {"work_of_separation_J_per_m2": 2.06, "shortest_distance_across_A": 2.23, "contact_potential_eV": -1.27}, "standard_errors": {}, "definitions": {"work_of_separation_J_per_m2": "The energy to part the interface into two relaxed slabs, with the film still strained.", "shortest_distance_across_A": "The shortest distance between an atom of the substrate and one of the film.", "contact_potential_eV": "The film's work function less the substrate's, on the bare faces that join."}, "search": ["the learned potential PET-MAD, with D3's dispersion, relaxed 32 placings, and has a work of separation of 1.89 J/m² for this one", "MoC ends, before relaxing and in one cell of its face, in C, Mo at 0.8 Å, C at 2.5 Å", "Sn ends, before relaxing and in one cell of its face, in Sn₂, Sn₂ at 2.9 Å"], "other_endings": [], "bonding": "shortest distance across 2.23 Å (Sn–C, the film's atom first); contacts within 1.17 times their covalent radii and 0.7 Å of both atoms' shortest: Sn–C 10.8 per nm² at 2.23–2.40 Å, Sn–Mo 2.7 per nm² at 3.05–3.06 Å", "structure": {"cell_A": [[-5.639, 2.909, 0.0], [-2.82, -11.635, 0.0], [0.0, 0.0, 35.84]], "symbols": "Mo C Mo C Mo C Mo C Mo C Mo C Mo C Mo C Mo C Mo C Mo C Mo C Mo C Mo C Mo C Mo C Mo C Mo C Mo C Mo C Mo C Mo C Mo C Mo C Mo C Mo C Mo C Mo C Mo C Mo C Mo C Mo C Mo C Mo C Mo C Mo C Mo C Mo C Mo C Mo C Mo C Mo C Mo C Mo C Mo C Sn Sn Sn Sn Sn Sn Sn Sn Sn Sn Sn Sn Sn Sn Sn Sn Sn Sn Sn Sn Sn Sn Sn Sn Sn Sn Sn Sn Sn Sn Sn Sn", "substrate_atoms": 90, "positions_from_the_learned_potential_A": [[-5.64, -5.82, 7.05], [-4.23, -7.28, 7.75], [-5.64, -7.27, 9.47], [-4.23, -8.73, 10.31], [-5.64, -5.82, 11.99], [-4.23, -7.27, 12.83], [-5.64, -7.27, 14.5], [-4.23, -8.73, 15.33], [-5.63, -8.73, 17.01], [-4.23, -7.28, 17.74], [-5.64, -2.91, 7.05], [-4.23, -4.37, 7.75], [-5.64, -4.36, 9.47], [-4.23, -5.82, 10.31], [-5.64, -2.91, 11.99], [-4.23, -4.36, 12.83], [-5.64, -4.36, 14.5], [-4.23, -5.82, 15.33], [-5.64, -5.81, 17.01], [-4.23, -4.37, 17.75], [-5.64, -0.0, 7.05], [-4.23, -1.46, 7.75], [-5.64, -1.45, 9.47], [-4.23, -2.91, 10.31], [-5.64, -0.0, 11.99], [-4.23, -1.45, 12.83], [-5.64, -1.45, 14.5], [-4.23, -2.91, 15.33], [-5.64, -2.91, 17.01], [-4.22, -1.45, 17.75], [-5.64, 2.9, 7.05], [-4.23, 1.45, 7.75], [-5.64, 1.45, 9.47], [-4.23, 0.0, 10.31], [-5.64, 2.91, 11.99], [-4.23, 1.45, 12.83], [-5.63, 1.45, 14.5], [-4.23, 0.0, 15.33], [-5.63, 0.0, 17.01], [-4.22, 1.46, 17.74], [-2.82, -5.82, 7.05], [-7.05, -4.37, 7.75], [-2.82, -7.27, 9.47], [-7.05, -5.82, 10.31], [-2.82, -5.82, 11.99], [-7.05, -4.36, 12.83], [-2.82, -7.27, 14.5], [-7.05, -5.81, 15.33], [-2.82, -8.73, 17.01], [-7.05, -4.36, 17.76], [-2.82, -2.91, 7.05], [-1.41, -4.37, 7.75], [-2.82, -4.36, 9.47], [-1.41, -5.82, 10.31], [-2.82, -2.91, 11.99], [-1.41, -4.36, 12.83], [-2.82, -4.36, 14.5], [-1.41, -5.81, 15.33], [-2.82, -5.82, 17.01], [-1.41, -4.36, 17.76], [-2.82, -0.0, 7.05], [-1.41, -1.46, 7.75], [-2.82, -1.45, 9.47], [-1.41, -2.91, 10.31], [-2.82, -0.0, 11.99], [-1.41, -1.45, 12.83], [-2.82, -1.46, 14.5], [-1.41, -2.91, 15.33], [-2.81, -2.91, 17.01], [-1.4, -1.46, 17.76], [-5.64, -8.73, 7.05], [-4.23, -10.19, 7.75], [-2.82, 1.45, 9.47], [-1.41, 0.0, 10.31], [-5.64, -8.73, 11.99], [-4.23, -10.18, 12.83], [-5.64, -10.18, 14.5], [-1.41, -0.0, 15.33], [-2.81, -0.0, 17.01], [-4.23, -10.2, 17.75], [-2.82, -8.73, 7.05], [-7.05, -7.28, 7.75], [-2.82, -10.18, 9.47], [-7.05, -8.73, 10.31], [-2.82, -8.73, 11.99], [-7.05, -7.27, 12.83], [-2.82, -10.18, 14.5], [-7.04, -8.72, 15.33], [-8.45, -8.73, 17.01], [-7.04, -7.26, 17.75], [-1.08, -2.89, 28.79], [-4.54, -4.41, 28.79], [-3.86, -4.73, 25.89], [-1.76, -2.56, 25.89], [-1.16, -2.88, 22.98], [-4.55, -4.41, 22.99], [-4.18, -4.77, 19.93], [-1.5, -2.8, 19.74], [-6.72, -6.52, 28.79], [-1.72, 0.68, 28.79], [-1.04, 0.36, 25.89], [-7.4, -6.2, 25.89], [-6.77, -6.56, 22.98], [-1.69, 0.72, 22.98], [-1.38, 0.38, 19.79], [-7.07, -6.23, 19.81], [-3.9, -1.43, 28.79], [-1.72, -5.86, 28.79], [-6.68, -3.28, 25.89], [-4.58, -1.1, 25.89], [-3.9, -1.43, 22.99], [-1.65, -5.88, 22.98], [-6.95, -3.04, 19.74], [-4.28, -1.07, 19.94], [-3.9, -7.98, 28.79], [-4.54, 2.14, 28.79], [-3.86, 1.81, 25.89], [-4.58, -7.65, 25.89], [-3.9, -7.92, 23.01], [-4.56, 2.08, 23.01], [-4.16, 2.12, 19.9], [-4.28, -7.97, 19.89]], "relaxed_positions_A": [[-5.64, -5.82, 7.05], [-4.23, -7.28, 7.75], [-5.64, -7.27, 9.47], [-4.23, -8.73, 10.31], [-5.64, -5.82, 11.99], [-4.23, -7.27, 12.83], [-5.64, -7.27, 14.5], [-4.23, -8.73, 15.33], [-5.64, -8.73, 17.0], [-4.23, -7.3, 17.72], [-5.64, -2.91, 7.05], [-4.23, -4.37, 7.75], [-5.64, -4.36, 9.47], [-4.23, -5.82, 10.31], [-5.64, -2.91, 11.99], [-4.23, -4.36, 12.83], [-5.64, -4.36, 14.5], [-4.23, -5.82, 15.33], [-5.64, -5.81, 17.0], [-4.23, -4.37, 17.72], [-5.64, -0.0, 7.05], [-4.23, -1.46, 7.75], [-5.64, -1.45, 9.47], [-4.23, -2.91, 10.31], [-5.64, 0.0, 11.99], [-4.23, -1.45, 12.83], [-5.64, -1.45, 14.5], [-4.23, -2.91, 15.33], [-5.64, -2.9, 17.0], [-4.23, -1.45, 17.72], [-5.64, 2.9, 7.05], [-4.23, 1.45, 7.75], [-5.64, 1.45, 9.47], [-4.23, 0.0, 10.31], [-5.64, 2.91, 11.99], [-4.23, 1.45, 12.83], [-5.64, 1.45, 14.5], [-4.23, 0.0, 15.33], [-5.64, 0.0, 17.0], [-4.23, 1.48, 17.72], [-2.82, -5.82, 7.05], [-7.05, -4.37, 7.75], [-2.82, -7.27, 9.47], [-7.05, -5.82, 10.31], [-2.82, -5.82, 11.99], [-7.05, -4.36, 12.83], [-2.82, -7.27, 14.5], [-7.05, -5.81, 15.33], [-2.82, -8.73, 17.0], [-7.05, -4.34, 17.7], [-2.82, -2.91, 7.05], [-1.41, -4.37, 7.75], [-2.82, -4.36, 9.47], [-1.41, -5.82, 10.31], [-2.82, -2.91, 11.99], [-1.41, -4.36, 12.83], [-2.82, -4.36, 14.5], [-1.41, -5.81, 15.33], [-2.82, -5.82, 17.0], [-1.41, -4.36, 17.72], [-2.82, -0.0, 7.05], [-1.41, -1.46, 7.75], [-2.82, -1.45, 9.47], [-1.41, -2.91, 10.31], [-2.82, 0.0, 11.99], [-1.41, -1.45, 12.83], [-2.82, -1.46, 14.5], [-1.41, -2.91, 15.33], [-2.82, -2.92, 17.0], [-1.41, -1.48, 17.7], [-5.64, -8.73, 7.05], [-4.23, -10.19, 7.75], [-2.82, 1.45, 9.47], [-1.41, 0.0, 10.31], [-5.64, -8.73, 11.99], [-4.23, -10.18, 12.83], [-5.64, -10.18, 14.5], [-1.41, -0.01, 15.33], [-2.82, -0.0, 17.0], [-4.23, -10.22, 17.71], [-2.82, -8.73, 7.05], [-7.05, -7.28, 7.75], [-2.82, -10.18, 9.47], [-7.05, -8.73, 10.31], [-2.82, -8.73, 11.99], [-7.05, -7.27, 12.83], [-2.82, -10.18, 14.5], [-7.05, -8.72, 15.33], [-8.46, -8.73, 17.0], [-7.05, -7.24, 17.71], [-1.09, -2.89, 28.83], [-4.55, -4.41, 28.84], [-3.86, -4.73, 25.94], [-1.77, -2.56, 25.93], [-1.03, -2.93, 22.98], [-4.64, -4.35, 23.0], [-4.2, -4.66, 19.93], [-1.46, -2.77, 19.73], [-6.73, -6.53, 28.83], [-1.73, 0.68, 28.84], [-1.04, 0.36, 25.94], [-7.41, -6.2, 25.93], [-6.66, -6.58, 22.99], [-1.8, 0.74, 22.99], [-1.39, 0.46, 19.82], [-7.06, -6.3, 19.82], [-3.91, -1.43, 28.83], [-1.73, -5.86, 28.84], [-6.68, -3.28, 25.94], [-4.59, -1.11, 25.93], [-3.81, -1.49, 23.0], [-1.78, -5.83, 22.98], [-7.0, -3.07, 19.73], [-4.26, -1.19, 19.93], [-3.91, -7.98, 28.83], [-4.55, 2.14, 28.84], [-3.86, 1.81, 25.94], [-4.59, -7.65, 25.93], [-3.83, -8.01, 23.01], [-4.63, 2.17, 23.01], [-4.2, 2.08, 19.9], [-4.25, -7.92, 19.9]], "largest_force_eV_per_A": 0.059}, "run_times": ["structure search with the learned potential PET-MAD and D3 (122 atoms): 139 s on 16 vCPUs (Intel Xeon).", "r²SCAN+rVV10 relaxation of a slab in our DFT code, 3 runs (32 to 122 atoms): 165 to 398 s each on 16 vCPUs (AMD EPYC).", "r²SCAN+rVV10 single point of a slab in our DFT code, 3 runs (32 to 122 atoms): 39 to 277 s each on 16 vCPUs (AMD EPYC)."]}